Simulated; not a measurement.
{"formula": "BiSbTe2S", "space_group": "R3m", "property": "band gap", "method": {"name": "HSE06, without phonons or spin–orbit coupling, but for the values that name the coupling", "program": "dft", "known_error": "In our tests on 56 compounds of Tl, Pb or Bi, HSE06 without spin–orbit coupling missed the measured gap by 0.5 eV on average, and was usually too wide."}, "notes": ["The change that spin–orbit coupling makes to the gap is from HSE06 made self-consistent with it.", "In our tests on 16 gaps under 4 eV, HSE06 with the coupling was 0.2 eV narrower than measured on average, and it can be 1 eV narrower in an ionic crystal.", "The remaining notes are on the crystal's structure and ground state.", "The ground state's two gaps alone don't show whether spin–orbit coupling has inverted the bands."], "caution": "Some of these results are doubtful; see the notes after them.", "values": {"band_gap_eV": 0.64, "gap_type": "direct", "valence_top_at": "Γ", "conduction_bottom_at": "Γ", "least_direct_gap_eV": 0.64, "band_gap_with_spin_orbit_eV": 0.0}, "structure": {"cell": {"a": 4.206, "c": 30.29}, "sites": [["Bi", "3a", 0, 0, 0], ["Sb", "3a", 0, 0, 0.2211], ["Te", "3a", 0, 0, 0.3928], ["Te", "3a", 0, 0, 0.8311], ["S", "3a", 0, 0, 0.6092]], "relaxed_in": "r²SCAN+rVV10", "starting_structure": "a calculated one, made by putting other elements into a structure from the Materials Project or the Crystallography Open Database and relaxing it with the learned potential PET-OMat"}, "ground_state": {"method": "r²SCAN+rVV10", "program": "dft", "energy_above_hull_meV_per_atom": 5, "band_gap_eV": 0.46, "band_gap_with_spin_orbit_eV": 0.08, "magnetic_order": "none"}, "notes_on_the_results": {"notes": ["With the coupling, any gap is under 0.05 eV.", "The remaining notes are on the crystal's structure and ground state.", "The crystal's relaxation moved far from the starting structure."]}, "run_times": {"this_property": ["HSE06 single point with band energies (5 atoms, 100 k-points, bands at 4 k-points): 18 s on 16 vCPUs (AMD EPYC).", "HSE06+SOC single point with band energies (5 atoms, 100 k-points, bands at 1 k-point): 3.7 min on 16 vCPUs (AMD EPYC).", "Together these used 64 vCPU-minutes."]}}